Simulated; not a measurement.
{"formula": "HfZrO4", "space_group": "I4_1md", "property": "dielectric response", "method": {"name": "r²SCAN perturbation theory, at 0 K", "program": "dft", "known_error": "In our tests against measurements, in r²SCAN, electronic permittivities under 5, in transition metals' compounds, were typically 10% off (4 crystals), and static ones over 40 were from 6 to 130% too high, the largest worst (8, mostly measured at room temperature)."}, "notes": ["The indices and the reflectance, at normal incidence, hold well below the gap and above the vibrations, and the polarisability is by Clausius and Mossotti's relation. A single permittivity is a mean over directions, and the single index and the reflectance follow from the mean electronic permittivity. The principal indices are listed lowest first, and the birefringence is their spread.", "Tensors have x along a and y in the plane of a and b, and a Born tensor is that of the atom at its site's listed position, with a row for each direction of the field. An element's sites are numbered in the structure's order.", "The listed frequencies are harmonic, at Γ and transverse, with each degenerate set given once. Stability away from Γ wasn't calculated.", "The static permittivity is for a cell that keeps its shape, so it leaves out any part from a piezoelectric strain.", "The values leave out spin–orbit coupling.", "The remaining notes are on the crystal's structure and ground state.", "The gap in r²SCAN is typically 20 to 30% too narrow, by our tests."], "values": {"static_permittivity": 74.2, "electronic_permittivity": 4.91, "ionic_permittivity": 69.3, "refractive_index": 2.21, "principal_refractive_indices": [2.134, 2.254, 2.254], "birefringence": 0.12, "reflectance_below_the_gap": 0.143, "electronic_polarisability_Å3_per_formula_unit": 9.07, "static_permittivity_tensor": [[103, 0, 0], [0, 103, 0], [0, 0, 17.3]], "electronic_permittivity_tensor": [[5.08, 0, 0], [0, 5.08, 0], [0, 0, 4.55]], "born_charges_e": [{"site": "Hf", "mean": 5.31, "tensor": [[5.61, 0, 0], [0, 5.52, -0.04], [0, -0.04, 4.81]]}, {"site": "Zr", "mean": 5.39, "tensor": [[5.62, 0, 0], [0, 5.71, 0.03], [0, 0.04, 4.85]]}, {"site": "O1", "mean": -2.63, "tensor": [[-2.08, 0, 0], [0, -3.44, 0], [0, 0, -2.36]]}, {"site": "O2", "mean": -2.7, "tensor": [[-3.58, 0, 0], [0, -2.07, 0], [0, 0, -2.44]]}, {"site": "O3", "mean": -2.73, "tensor": [[-2.05, 0, 0], [0, -3.67, 0], [0, 0, -2.46]]}, {"site": "O4", "mean": -2.66, "tensor": [[-3.53, 0, 0], [0, -2.05, 0], [0, 0, -2.39]]}, {"site": "O5", "mean": -2.68, "tensor": [[-2.06, 0, 0.01], [0, -3.55, 0.04], [0.01, 0.05, -2.41]]}], "infrared_active_frequencies_cm-1": [76, 82, 98, 125, 130, 142, 159, 174, 233, 237, 272, 307, 323, 324, 342, 345, 444, 448, 454, 458, 524, 525, 553, 575, 595, 661, 686, 686, 724], "permittivity_that_each_adds": [44.4, 5.77, 9.17, 1.24, 0.01, 0.07, 0.01, 0.0, 0.01, 0.04, 0.0, 0.0, 0.02, 3.8, 0.0, 0.38, 0.0, 2.64, 0.01, 1.65, 0.0, 0.01, 0.0, 0.0, 0.0, 0.0, 0.0, 0.0, 0.0], "other_optical_frequencies_cm-1": [95, 95, 126, 170, 176, 193, 230, 276, 323, 323, 342, 407, 409, 454, 526, 552, 576, 576, 600, 654, 687], "highest_polar_longitudinal_frequency_cm-1": 735}, "measured": ["Measured on Hf0.5Zr0.5O2 (ferroelectric orthorhombic, Pca21): static permittivity 40 (film, 10 nm, C-V measurement).", "Measured on Hf0.5Zr0.5O2 (alloy, mixed orthorhombic/tetragonal): static permittivity 36 (298 K, 10 nm ALD film, oxygen-rich (10 s ozone dose), 1 kHz, zero bias, small-signal capacitance).", "Measured on Hf0.5Zr0.5O2 (orthorhombic Pca2_1 (ferroelectric), Pca21): static permittivity 32 (film, 10 nm, 300 K, capacitance-electric field measurement)."], "structure": {"cell": {"a": 7.178, "c": 10.43}, "sites": [["Hf", "8b", 0, 0.2502, 0], ["Zr", "8b", 0, 0.2498, 0.499], ["O", "4a", 0, 0, 0.0969], ["O", "4a", 0, 0, 0.3484], ["O", "4a", 0, 0, 0.5986], ["O", "4a", 0, 0, 0.8471], ["O", "16c", 0.2482, 0.2511, 0.1512]], "relaxed_in": "r²SCAN", "starting_structure": "a calculated one from the Materials Project"}, "ground_state": {"method": "r²SCAN", "program": "dft", "energy_above_hull_meV_per_atom": 37, "magnetic_order": "none"}, "notes_on_the_results": {"notes": ["Of the 69.3 that the ions add to the mean permittivity, 44.4 comes from the vibration at 76 cm⁻¹ (kinetic energy 66% O and 32% Hf), 9.17 from that at 98 cm⁻¹ (67% Hf, 18% O and 16% Zr) and 5.77 from that at 82 cm⁻¹ (65% Hf, 23% O and 12% Zr). The polar vibrations' mean frequency, weighted by what each adds and taken over inverse squares, is 85 cm⁻¹.", "The lowest optical vibration's kinetic energy is 66% O and 32% Hf, and the highest one's 100% O.", "The remaining notes are on the crystal's structure and ground state.", "The crystal's relaxation began in space group Cm with 24 atoms in the primitive cell, and ended within 0.03 Å of the higher symmetry of space group I4_1md."]}, "run_times": {"this_property": ["r²SCAN DFPT Γ-point phonons, permittivity and Born charges with their ground state (24 atoms, 48 k-points, 96-point k-mesh for the field's response in a reduced basis): 49 min on 16 vCPUs (AMD EPYC)."]}}